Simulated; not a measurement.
{"material": "amorphous Zr₇₆Cu₂₄", "family": "amorphous metals", "design": {"base": "Zr", "second": "Cu", "second_percent": 24, "third": null, "third_percent": 0, "fourth": null, "fourth_percent": 0}, "nominal_atomic_percent": {"Cu": 24.0, "Zr": 76.0}, "method": "One cell of this glass, which learned potentials quenched from the melt and DFT then relaxed. One cell's values scatter about the glass's. So fast a quench leaves more disorder than a real glass has, and the composition may really crystallise or unmix. VASP then calculated the cells in r²SCAN at one k-point, without spin. A cell counts as relaxed if no force is over 0.15 eV/Å. For the moduli, our DFT code relaxed the atoms of this cell further, to a tolerance of 0.01 eV/Å, in r²SCAN at one k-point, at VASP's volume and with spin treated as in VASP. No atom moved by more than 0.11 Å. Our DFT code then relaxed the atoms again under each of six strains, at ±1%. A cell gives no moduli if an atom then moves by over 0.15 Å. One k-point is coarse for a metal, so a finer mesh could move the moduli either way. The moduli are Voigt's averages, an upper bound. Neighbours are counted within the mean of their solid-angle shells, and their means are over the atoms. The mean bond length averages each kind of bond's median. The formation energy is from the elements' crystals and molecules, whose runs had their own cutoff and k-meshes, with no correction.", "check_against_measurements": {"summary": "Against measurements on amorphous metals, this method's mean error, and its root-mean-square error in a change, were: density 3% high and 9% (31 cases); Young's modulus 9% low and 17% (58 cases, and 2 with no value). Over amorphous materials of all sorts, they were 1% high and 2% for 50 bond lengths, and 1% high and 13% for 53 coordination numbers. No formation energy or thermal conductivity was compared. Magnetisations were compared almost only for alloys rich in Fe, Co and Ni. The spins start parallel, so a dilute alloy can keep a moment here and really be no ferromagnet, as Co₄₅Y₅₅ did, with 0.12 T. Moduli for which DFT relaxed the atoms under strain, as here, weren't compared with measurements. In those that were, a learned potential proposed how the atoms shift, which relaxes them less fully, and so gives stiffer values. So this record's method is probably further below measured moduli, on average, than that comparison shows.", "properties": {"density": {"bar": "missed, with an error in a change of 9%, against a bar of 5.5% and 80% for predicting no change", "least_change_taken_as_resolved": "10%"}, "Young's modulus": {"bar": "unchecked", "least_change_taken_as_resolved": "22%"}}}, "atoms_in_the_cell": {"Cu": 24, "Zr": 76}, "density_g_per_cm3": 6.851, "youngs_modulus_gpa": 55.543, "mean_coordination": 12.16, "mean_bond_length_angstrom": 3.076, "formation_energy_ev_per_atom": 0.03, "bulk_modulus_gpa": 99.428, "shear_modulus_gpa": 19.74, "failures": [], "structure_from_the_learned_potential": {"cubic_cell_side_angstrom": 12.709, "positions_angstrom": {"Cu": [[1.107, 10.522, 11.917], [4.361, 8.121, 12.363], [12.333, 2.448, 3.391], [0.257, 2.714, 1.042], [8.081, 2.407, 10.749], [6.433, 4.381, 3.16], [9.799, 8.208, 11.771], [12.291, 6.874, 8.662], [4.021, 4.12, 1.596], [0.073, 7.916, 5.369], [5.667, 6.056, 1.469], [9.342, 11.782, 2.159], [1.695, 0.38, 6.656], [3.62, 0.559, 8.345], [9.678, 4.244, 10.234], [0.257, 10.664, 6.366], [10.782, 6.765, 1.043], [2.908, 4.659, 6.913], [10.044, 1.117, 11.512], [7.007, 6.796, 8.86], [8.784, 0.863, 7.141], [11.997, 8.815, 0.03], [0.942, 5.936, 6.886], [10.85, 0.506, 3.792]], "Zr": [[1.113, 5.149, 0.829], [6.934, 2.693, 5.571], [4.177, 5.48, 11.891], [8.538, 5.079, 4.757], [1.574, 0.3, 1.108], [5.614, 1.736, 3.344], [9.693, 9.194, 1.657], [0.211, 7.777, 2.343], [1.109, 11.38, 8.805], [11.042, 5.814, 6.208], [10.208, 7.569, 4.062], [3.256, 6.999, 2.32], [12.254, 3.224, 11.234], [7.75, 0.844, 0.403], [8.088, 10.881, 7.128], [8.012, 12.404, 10.137], [7.756, 10.343, 12.468], [4.674, 9.561, 4.169], [6.054, 6.967, 4.28], [5.416, 11.406, 9.089], [3.986, 4.531, 4.402], [10.46, 2.774, 5.402], [8.482, 0.089, 4.556], [2.518, 2.774, 11.877], [12.632, 0.206, 11.281], [8.419, 6.075, 1.91], [8.66, 4.087, 7.652], [6.455, 11.61, 2.409], [2.872, 12.566, 10.956], [1.544, 8.465, 7.701], [1.515, 5.276, 9.889], [6.58, 4.408, 9.975], [5.822, 12.231, 5.705], [10.916, 10.528, 4.4], [3.227, 9.499, 10.036], [4.416, 1.199, 0.903], [6.077, 8.682, 10.393], [11.594, 6.177, 11.388], [3.907, 3.423, 8.939], [10.388, 11.123, 12.007], [10.91, 9.006, 7.19], [10.696, 11.612, 8.868], [7.852, 9.665, 4.203], [8.729, 2.639, 2.73], [0.954, 3.014, 5.93], [5.427, 1.492, 10.9], [1.126, 1.872, 8.946], [11.63, 0.352, 6.583], [5.749, 5.276, 6.912], [2.277, 2.562, 2.967], [9.6, 3.732, 0.066], [11.827, 4.155, 8.282], [4.056, 6.6, 9.044], [6.145, 8.655, 1.545], [6.496, 3.704, 0.477], [12.113, 9.114, 10.111], [3.263, 7.16, 5.618], [1.695, 7.646, 12.077], [1.582, 9.764, 4.196], [5.088, 11.191, 12.305], [7.605, 6.564, 11.91], [8.268, 7.577, 6.594], [10.35, 1.834, 9.045], [3.872, 1.871, 5.993], [11.03, 1.023, 1.292], [8.873, 9.389, 9.54], [1.014, 5.435, 4.1], [12.463, 10.849, 1.738], [6.441, 1.573, 8.162], [3.502, 12.301, 3.615], [11.099, 4.688, 2.744], [2.856, 9.984, 1.328], [0.673, 0.029, 4.207], [5.44, 8.73, 7.254], [3.242, 10.935, 6.658], [9.645, 6.586, 9.13]]}}, "structure_relaxed_by_dft": {"cubic_cell_side_angstrom": 12.704, "positions_angstrom": {"Cu": [[1.06, 10.504, 11.88], [4.399, 8.064, 12.36], [12.312, 2.495, 3.476], [0.306, 2.748, 1.138], [8.07, 2.441, 10.7], [6.379, 4.387, 3.196], [9.711, 8.241, 11.697], [12.197, 6.837, 8.661], [3.958, 4.171, 1.664], [0.111, 7.916, 5.316], [5.638, 6.064, 1.507], [9.321, 11.838, 2.117], [1.714, 0.254, 6.585], [3.622, 0.426, 8.327], [9.842, 4.144, 10.238], [0.31, 10.647, 6.309], [10.661, 6.809, 1.028], [2.852, 4.696, 6.986], [10.069, 1.33, 11.561], [7.002, 6.78, 8.8], [8.83, 0.953, 7.104], [11.883, 8.837, 0.021], [0.898, 5.943, 6.86], [10.786, 0.551, 3.762]], "Zr": [[1.146, 5.202, 0.778], [6.912, 2.713, 5.602], [4.124, 5.452, 11.872], [8.522, 5.071, 4.728], [1.593, 0.272, 1.143], [5.661, 1.671, 3.388], [9.624, 9.279, 1.61], [0.227, 7.734, 2.273], [1.152, 11.281, 8.793], [10.963, 5.838, 6.252], [10.273, 7.579, 3.998], [3.281, 7.044, 2.353], [12.422, 3.217, 11.251], [7.735, 0.893, 0.434], [8.232, 10.953, 7.063], [8.106, 12.434, 10.046], [7.742, 10.413, 12.341], [4.569, 9.501, 3.978], [5.999, 6.968, 4.339], [5.467, 11.374, 9.07], [3.942, 4.499, 4.482], [10.454, 2.813, 5.406], [8.408, 0.115, 4.511], [2.646, 2.726, 12.035], [12.582, 0.183, 11.219], [8.331, 6.204, 2.018], [8.678, 4.038, 7.695], [6.437, 11.578, 2.422], [2.885, 12.548, 10.983], [1.447, 8.431, 7.754], [1.512, 5.416, 9.899], [6.516, 4.416, 9.991], [5.786, 12.191, 5.74], [10.872, 10.56, 4.399], [3.259, 9.455, 9.998], [4.43, 1.158, 0.965], [6.099, 8.616, 10.381], [11.65, 6.182, 11.432], [3.793, 3.34, 8.993], [10.37, 11.218, 12.002], [10.942, 8.984, 7.163], [10.826, 11.548, 8.83], [7.851, 9.604, 4.206], [8.747, 2.645, 2.725], [1.026, 2.923, 5.931], [5.452, 1.502, 10.94], [1.118, 1.715, 8.881], [11.638, 0.333, 6.533], [5.695, 5.258, 6.946], [2.286, 2.568, 3.014], [9.517, 3.878, 0.069], [11.954, 4.133, 8.281], [4.039, 6.588, 9.067], [6.213, 8.667, 1.469], [6.371, 3.707, 0.482], [12.063, 9.049, 10.136], [3.188, 7.196, 5.617], [1.71, 7.709, 12.086], [1.638, 9.759, 4.086], [5.164, 11.233, 12.296], [7.537, 6.496, 11.94], [8.347, 7.577, 6.559], [10.484, 1.771, 9.051], [3.904, 1.843, 6.084], [11.079, 1.04, 1.276], [8.823, 9.412, 9.388], [0.93, 5.359, 4.12], [12.449, 10.836, 1.72], [6.444, 1.568, 8.169], [3.44, 12.348, 3.756], [11.08, 4.723, 2.688], [2.927, 10.013, 1.257], [0.617, 0.033, 4.184], [5.507, 8.729, 7.25], [3.245, 10.784, 6.655], [9.56, 6.509, 9.213]]}}, "run_times": ["tight r²SCAN relaxation in our DFT code, 6 runs (100 atoms): 58 to 206 s each on 16 vCPUs (AMD EPYC, Intel Xeon).", "r²SCAN relaxations in our DFT code at a strain of each sign, 22 runs (100 atoms): 81 to 252 s each on 16 vCPUs (AMD EPYC, Intel Xeon)."]}